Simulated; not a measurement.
{"formula": "MnPd4Zn3", "space_group": "Pmmm", "property": "magnetic moments under pressure", "method": {"name": "r²SCAN, from cells of slightly less and more volume with the shape and atoms relaxed, at 0 K", "program": "dft", "known_error": "In our tests of r²SCAN on three strongly magnetic metals, the net moment's fall with pressure was within 12% of the measured one in two of them, but three times too small in YFe₂, and in 29 crystals whose d ln m/d ln V was 1 or more, another meta-GGA found no magnetic order in half, and typically differed by a factor of two in the rest."}, "notes": ["The remaining notes are on the crystal's structure and ground state.", "r²SCAN can give a metal moments that are too large, or that the real one lacks, and can choose the wrong order."], "values": {"log_moment_slope_with_log_volume": 0.13, "hydrostatic_bulk_modulus_GPa": 154}, "structure": {"cell": {"a": 3.397, "b": 4.092, "c": 8.166}, "sites": [["Mn", "1a", 0, 0, 0], ["Pd", "1f", 0.5, 0.5, 0], ["Pd", "1h", 0.5, 0.5, 0.5], ["Pd", "2s", 0.5, 0, 0.2537], ["Zn", "1c", 0, 0, 0.5], ["Zn", "2r", 0, 0.5, 0.2498]], "relaxed_in": "r²SCAN", "starting_structure": "a calculated one from the Alexandria database"}, "ground_state": {"method": "r²SCAN", "program": "dft", "energy_above_hull_meV_per_atom": 15, "magnetic_order": "ferromagnetic"}, "notes_on_the_results": {"notes": ["With 2% less and more volume (steps of 0.02 in ln V), and the shape and atoms relaxed, in the same magnetic order, the pressure changes by +3.25 and −2.93 GPa, which is a bulk modulus of 154 GPa. Each 1% of volume changes a by 0.38%, b by 0.32% and c by 0.30%.", "The integral of the spin density's size, which is 0.62 μB per atom, changes by −0.27% when squeezed and by +0.25% when stretched, so d ln m/d ln V is 0.13. The net moment changes by −0.008 and +0.007 μB per formula unit."]}, "run_times": {"this_property": ["r²SCAN relaxation in a fixed cell, 8 runs (8 atoms, 792 k-points, spin-polarised): from 12 s (1 step) to 31 s (3 steps) on 16 vCPUs, summing to 2.5 min."]}}